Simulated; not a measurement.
{"formula": "C16H17NO4S2", "space_group": "P-1", "property": "band gap", "method": {"name": "HSE06, without phonons or spin–orbit coupling, but for the values that name the coupling", "program": "dft", "known_error": ""}, "notes": ["Coordinates of k are in the reciprocal axes of the conventional cell."], "values": {"band_gap_eV": 3.07, "gap_type": "direct", "valence_top_at": "zone-boundary point k = (0, 0, 0.5)", "conduction_bottom_at": "zone-boundary point k = (0, 0, 0.5)", "least_direct_gap_eV": 3.07, "band_gap_with_spin_orbit_eV": 3.07}, "structure": {"cell": {"a": 6.875, "b": 7.87, "c": 14.485, "alpha": 75.49, "beta": 87.05, "gamma": 77.88}, "sites": [["C", "2i", 0.0185, 0.2948, 0.4009], ["C", "2i", 0.0306, 0.9649, 0.6479], ["C", "2i", 0.0622, 0.6301, 0.1255], ["C", "2i", 0.0676, 0.2148, 0.9429], ["C", "2i", 0.0837, 0.1646, 0.3496], ["C", "2i", 0.1567, 0.7018, 0.5465], ["C", "2i", 0.2048, 0.9621, 0.5953], ["C", "2i", 0.2096, 0.4895, 0.8106], ["C", "2i", 0.2673, 0.1698, 0.2979], ["C", "2i", 0.2529, 0.2261, 0.633], ["C", "2i", 0.2682, 0.8293, 0.545], ["C", "2i", 0.2878, 0.4433, 0.3448], ["C", "2i", 0.3492, 0.0314, 0.2444], ["C", "2i", 0.349, 0.1954, 0.0472], ["C", "2i", 0.3632, 0.3047, 0.2963], ["C", "2i", 0.3545, 0.3443, 0.8773], ["H", "2i", 0.0218, 0.9304, 0.3153], ["H", "2i", 0.0156, 0.8213, 0.9917], ["H", "2i", 0.1137, 0.5178, 0.0918], ["H", "2i", 0.1059, 0.0986, 0.9117], ["H", "2i", 0.1094, 0.3051, 0.6041], ["H", "2i", 0.1912, 0.6743, 0.1447], ["H", "2i", 0.1594, 0.6053, 0.8418], ["H", "2i", 0.2023, 0.6023, 0.5057], ["H", "2i", 0.2371, 0.1741, 0.7099], ["H", "2i", 0.2839, 0.5321, 0.7429], ["H", "2i", 0.3402, 0.8959, 0.2846], ["H", "2i", 0.365, 0.3086, 0.62], ["H", "2i", 0.4037, 0.8322, 0.5035], ["H", "2i", 0.4233, 0.2389, 0.8416], ["H", "2i", 0.4711, 0.401, 0.8988], ["H", "2i", 0.4991, 0.3137, 0.2562], ["H", "2i", 0.5025, 0.0368, 0.2224], ["O", "2i", 0.0418, 0.4272, 0.7893], ["O", "2i", 0.1244, 0.4228, 0.4019], ["O", "2i", 0.322, 0.0839, 0.5872], ["O", "2i", 0.3573, 0.5752, 0.3415], ["N", "2i", 0.2531, 0.2623, 0.9632], ["S", "2i", 0.2087, 0.0699, 0.1358], ["S", "2i", 0.4241, 0.7773, 0.9327]], "relaxed_in": "r²SCAN+rVV10", "starting_structure": "a measured one from the Crystallography Open Database"}, "ground_state": {"method": "r²SCAN+rVV10", "program": "dft", "energy_above_hull_meV_per_atom": 218, "band_gap_eV": 2.36, "magnetic_order": "none"}, "notes_on_the_results": {"notes": ["Spin–orbit coupling doesn't change the gap in r²SCAN on this structure, and so is taken not to change HSE06's.", "The remaining notes are on the crystal's structure and ground state.", "Its volume ends 6% smaller than in the measured structure from which it began. The calculation leaves out thermal and zero-point expansion."]}, "run_times": {"this_property": ["HSE06 single point with band energies (80 atoms, 12 k-points, bands at 6 k-points): 50 s on 32 vCPUs (Intel Xeon).", "r²SCAN single point, 2 runs (80 atoms): 18 s (18 k-points) and 56 s (60 k-points) on 16 vCPUs (Intel Xeon).", "r²SCAN single point with band energies, 2 runs (80 atoms, 18 k-points): 33 s (bands at 38 k-points) and 1.8 min (bands at 94 k-points) on 16 vCPUs (Intel Xeon).", "r²SCAN+SOC single point with band energies (80 atoms, 18 k-points, with a search for the band edges over many further k-points): 54 s on 16 vCPUs (Intel Xeon).", "Together these used 98 vCPU-minutes.", "Of these, the runs added for a study of the band edges with spin–orbit coupling (methods run: r²SCAN, r²SCAN+SOC) used 72 vCPU-minutes.", "A calculation may also rest on runs that weren't added for it."]}}